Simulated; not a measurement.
{"formula": "Mg2SiO4", "space_group": "Pnma", "property": "point defect", "of": {"defect": "F on O's site", "site": ["O", "8d", 0.163, 0.5326, 0.2764]}, "method": {"name": "HSE06 supercell at one k-point, with the atoms held where r²SCAN left them after a search in PBEsol, and corrected for its size", "program": "VASP 6.6.1, with our DFT code for the band gap and the permittivities, and pydefect 0.10.1 for the correction", "known_error": "Twenty donors' levels were 0.13 eV from measured ones on average, but the eight deeper than 0.1 eV were 0.3 off and the worst 1.2."}, "notes": ["Only the nearest neighbours are listed, so longer bonds may be left out.", "The remaining notes are on the crystal's structure and ground state.", "The gap in r²SCAN is typically 20 to 30% too narrow, by our tests."], "caution": "Some of these results are doubtful; see the notes after them.", "structure": {"cell": {"a": 10.184, "b": 5.974, "c": 4.752}, "sites": [["Mg", "4a", 0, 0, 0], ["Mg", "4c", 0.2232, 0.25, 0.4913], ["Si", "4c", 0.4062, 0.25, 0.9259], ["O", "4c", 0.0535, 0.25, 0.7221], ["O", "4c", 0.4085, 0.25, 0.2659], ["O", "8d", 0.163, 0.5326, 0.2764]], "relaxed_in": "r²SCAN", "starting_structure": "a measured one from the Crystallography Open Database"}, "values": {"host_band_gap_eV": 6.7, "stable_charges": [1, -1], "transition_levels": [{"charges": "+1/-1", "above_valence_band_eV": 5.38, "below_conduction_band_eV": 1.32}]}, "ground_state": {"method": "r²SCAN", "program": "our DFT code", "energy_above_hull_meV_per_atom": 0, "magnetic_order": "none"}, "notes_on_the_results": {"notes": ["Charges from +1 to −1 were calculated, in a supercell of 112 atoms whose images lie 11.2 Å apart. There, at one mean-value k-point, away from Γ, VASP relaxed eleven defect structures with PBEsol, and then, with r²SCAN, the best at each charge that the defect held. A relaxation stops, often at its first step in the second functional, once it is predicted to gain under 4 meV more in the first or 8 meV in the second, and that gain is counted. One that runs out of steps may have up to 50 meV left. The size correction (after Kumagai and Oba) uses a static permittivity of 6.7 to 7.2 by axis. Of three sites it is on the one that is lowest at a charge of +1, by 0.16 and 0.54 eV in PBEsol. Its other charges were started only there, and on another site its levels may differ.", "VASP then ran HSE06 on three of the defect's structures and on the perfect cell, with the atoms held. Those are the states that were stable in r²SCAN or might become so, and the hybrid hasn't tested any other charge. The valence-band top is the perfect cell's highest level, moved by r²SCAN's step from its k-point to the true top, and the gap of 6.7 eV is HSE06's by our DFT code.", "As the Fermi level rises through the gap, the defect's charge goes from +1 to −1. (+1/−1) lies 5.38 eV above the valence-band top and 1.32 eV below the conduction-band bottom. It takes more than one electron at once (negative U), and there the charge 0 lies 0.33 eV higher.", "Counting from the valence-band top, the study from r²SCAN's energies, in the same gap, has (+1/−1) at 5.36 eV.", "At a charge of +1, it has 1 Si at 1.72 Å and 2 Mg at 2.23 to 2.35 Å, where O had 1 Si at 1.64 Å and 3 Mg at 2.07 to 2.21 Å (of which 1 Mg is now 2.43 Å away). At a charge of −1, it has 3 Mg at 1.94 to 2.25 Å, where O had 1 Si at 1.64 Å and 3 Mg at 2.07 to 2.21 Å (of which 1 Mg is now 3.00 Å away and 1 Si is now 2.95 Å away), and lies 1.5 Å off the site.", "HSE06 often makes so wide a gap too narrow, by a few tenths of an eV or, in the widest, by over 2 eV, so levels may lie further from one edge or both than is given, and one just inside the true gap may be missed.", "The remaining notes are on the crystal's structure and ground state.", "Only estimates put some other structures of this formula higher, so one may still be lower. They rest partly on a stored DFT result in ABINIT's r²SCAN, shifted by a fit to the scale of our DFT code's r²SCAN, and partly on structures that a learned potential relaxed, and DFT didn't."]}, "run_times": {"this_property": ["Our DFT code, r²SCAN single point (28 atoms, 36 k-points): 11 s on 4 vCPUs (AMD EPYC).", "Our DFT code, HSE06 single point (28 atoms, 16 k-points): 35 s on 16 vCPUs (AMD EPYC).", "Our DFT code, r²SCAN single point with band energies (28 atoms, 90 k-points, bands at 4 k-points): 19 s on 4 vCPUs (AMD EPYC).", "Our DFT code, r²SCAN DFPT Γ-point phonons, permittivity and Born charges with their ground state (28 atoms, 36 k-points, further k-points of its own for the field's response): 73 s on 16 vCPUs (Intel Xeon).", "pydefect, finite-size charge corrections, 12 runs: 2 to 3 s each on 4 vCPUs (AMD EPYC), summing to 27 s.", "Its runs, timed or not, include those on the perfect crystal, and the semilocal search for the defect's structures."]}}